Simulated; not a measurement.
{"formula": "La2Te", "space_group": "I4/mmm", "property": "Bader charges", "method": {"name": "r²SCAN+rVV10, with Bader's analysis of the density", "program": "our DFT code", "known_error": "In our tests on over 100 crystals, our DFT code's and VASP's mean charges of an element differed by 0.01 e in the median, and by about 0.3 e at most, in perchlorates, where our DFT code's match a calculation with all the electrons."}, "notes": ["Sites are numbered by element in the order of the structure's list, and are given only where an element's atoms differ by 0.05 e or more.", "A Bader charge is not an oxidation state: in a salt it's usually smaller, and in an alloy it also counts how the atoms share the space.", "Our own script averages the atoms' charges, and gives any maximum of the density on a bond between two like atoms of a non-metal or metalloid to those atoms.", "Electrons between the atoms, as in an electride, count as an atom's unless the density has a maximum there.", "The values leave out spin–orbit coupling."], "structure": {"cell": {"a": 4.581, "c": 18.156}, "sites": [["La", "4c", 0, 0.5, 0], ["La", "4e", 0, 0, 0.1791], ["Te", "4e", 0, 0, 0.3617]], "relaxed_in": "r²SCAN+rVV10", "starting_structure": "a calculated one from the Alexandria database"}, "values": {"mean_charges_e": {"La": 0.79, "Te": -1.58}, "charges_of_unlike_sites_e": {"La1": 0.45, "La2": 1.13}, "mean_basin_volumes_Å3": {"La": 28.2, "Te": 38.9}}, "ground_state": {"method": "r²SCAN+rVV10", "program": "our DFT code", "energy_above_hull_meV_per_atom": 0, "magnetic_order": "none"}, "run_times": {"this_property": ["Our DFT code, r²SCAN+rVV10 single point with Bader charges (6 atoms, 512 k-points): 34 s on 4 vCPUs (AMD EPYC)."]}}